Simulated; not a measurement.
{"subject": "3C-SiC with Bi on 3.7% of the C sites (1.8×10²¹ cm⁻³)", "series": ["Dopants on 3.7% of the C sites of 3C-SiC (1.8×10²¹ cm⁻³)", "Bi on C in 3C-SiC"], "host": {"name": "3C-SiC", "space_group": "F-43m", "conventional_vectors_ang": {"a": [4.357, 0.0, 0.0], "b": [0.0, 0.0, 4.357], "c": [0.0, -4.357, 0.0]}, "about": "Its lattice was relaxed beforehand in our DFT code, with r²SCAN.", "conduction_edge_at": "X", "valence_edge_at": "Γ"}, "cell": {"about": "One neutral dopant in a periodic cell with the undoped lattice, so the dopants form an ordered array, all of them substitutional, with no pairs, clusters or compensating defects. It doesn't show whether so much can be dissolved, or how much of it would be active in a real sample. In particular, one neutral dopant can't form a negative DX centre by taking another's electron.", "formula": "Si27C26Bi", "nearest_dopants_apart_ang": 9.2, "vectors_ang": [[0.0, 6.535, 6.535], [6.535, 0.0, 6.535], [6.535, 6.535, 0.0]]}, "structure": {"method": "r²SCAN in VASP 6.6.1 (our patched build), on a k-mesh of 3×3×3, through Γ, with our own optimiser. PBEsol first relaxed 6 starts with no symmetry in a cell of 64 atoms: the dopant on its site, with its neighbours moved out or in, with a bond broken in either of two ways, and shaken. r²SCAN then relaxed the lowest few there, each with the symmetry that it nearly had, and the best once more with no symmetry and a bond stretched. The lowest, and up to three others that might be lower at this concentration, were then relaxed in this cell. A form with less symmetry is taken only if it's lower by about 0.03 eV. In r²SCAN, a dopant whose valence differs from the replaced atom's began with a moment, and unless one is given lost it, or was lower without it. A hybrid's own relaxation, which wasn't run, might trap a carrier that this leaves free.", "site": "C site, beside 4 Si", "point_group": "-43m", "keeps_the_site's_symmetry": true, "dopant's_move_ang": 0.0, "bonds_ang": ["Si 2.318", "Si 2.318", "Si 2.318", "Si 2.318"], "the_replaced_atom's_bonds_ang": ["Si 1.887", "Si 1.887", "Si 1.887", "Si 1.887"], "atoms_near_the_dopant_ang": ["Bi 0.000 0.000 0.000", "Si -1.338 1.338 1.338", "Si -1.338 -1.338 -1.338", "Si 1.338 1.338 -1.338", "Si 1.338 -1.338 1.338", "C 2.225 2.226 0.012", "C -2.226 -2.225 0.012", "C 2.225 0.012 2.226", "C -0.012 -2.225 2.226", "C -2.226 0.012 -2.225", "C -0.012 2.226 -2.225", "C 0.012 2.226 2.226", "C -2.226 -0.012 2.226", "C -2.226 2.226 -0.012", "C 0.012 -2.225 -2.225", "C 2.225 -0.012 -2.225", "C 2.225 -2.225 -0.012", "Si 1.090 3.280 1.090", "Si -3.280 -1.090 1.090", "Si 1.090 1.090 3.280", "Si -1.090 -1.090 3.280", "Si -3.280 1.090 -1.090", "Si -1.090 3.280 -1.090", "Si 1.090 -1.090 -3.280", "Si 1.090 -3.280 -1.090", "Si 3.280 -1.090 -1.090", "Si 3.280 1.090 1.090", "Si -1.090 -3.280 1.090", "Si -1.090 1.090 -3.280"]}, "lattice_strain": {"method": "r²SCAN in VASP 6.6.1 (our patched build): the doped cell's stress, less the undoped cell's and corrected for the plane waves' cutoff and the forces left on its atoms, over the host's stiffness. This is the strain that would free the cell, to first order, averaged over the dopant's orientations. It includes the free carriers' own effect. The bands below are at the undoped lattice, and the gap's further change is the undoped host's under this strain, in r²SCAN.", "known_error": "Against measured lattices, for 17 dopants in Si, Ge, diamond, GaAs, GaSb and two oxides, the median error in the strain over the dopants' density was 0.25 Å³, or 9%, with every sign right, which passed our check. In those oxides, Nb's in SrTiO₃ was 1% too large, and Sn's in In₂O₃ 37% too small. It has no layered host.", "mean_linear_strain_percent": 1.515, "linear_strain_over_the_dopants'_density_ang3": 8.46, "gap's_further_change_eV": 0.029}, "bands": {"method": "Each method is a self-consistent run in VASP 6.6.1 (our patched build) on the structure above, with a Gaussian smearing of 0.08 eV and no spin–orbit coupling. Our own script unfolds its orbitals by projecting them on the host's Bloch states. A doped cell's band edge is where most of the weight of the host's edge state has gone, so the dopant's own states may lie in the gap beyond it. Where the dopant splits degenerate states, an edge or valley is the mean of those that fold onto one k-point of the cell. Changes are from the same cell with no dopant, and an edge's own shift is against the mean potential at the cores of the host's atoms beyond the dopant's neighbours. A share on an atom is that of the weight within all the atoms' spheres. Carriers count as free where over half of their orbital (or 35%, if that gives a whole number of them) lies on the host's few states nearest the edge, or nearly all on its nearest dozen, and the edge itself holds some. Two filled orbitals that share one such state evenly count as one. The plane waves reach 430 eV, with the PAW files Bi_d_GW, C_GW and Si_GW. The undoped host's Fermi surface for that many carriers comes from fine k-meshes of its primitive cell, in the same method, at 0 K, and gives the rigid bands' values. The unfolded band's shift and slope at 2 pairs of k-points then give the values with the dopant, and those with the same carriers in a uniform background in its place. Those points lie away from the array's Bragg planes, on HSE06's surface for the nearest of 0.5, 1, 2 or 3 carriers in the cell. An ordered array also slows an orbital just by mixing in the host's states that it folds nearby, as a random alloy wouldn't. So the slope is divided by that which the same mixture of up to 14 of the nearest would have in the rigid bands. The Fermi level and the edges keep the array's repulsion between those states, except among nearly level ones, whose mean is taken. The optical mass is ne²/ε₀ωp², with ωp unscreened, so a measured plasma edge lies lower by about √ε∞. It has no enhancement by phonons. None of these functionals has the carriers' dynamical screening, which narrows a real doped crystal's gap, and only the hybrid has part of their exchange. The array folds host states near the conduction edge onto each other, and the dopant's self-consistent potential mixes them. The scattering potential is the root-mean-square matrix element between those that first become nearly level, about 0.89 eV from the edge and 0.96 Å⁻¹ apart, times the cell's volume. Where a second band is nearly level at the same wavevector, the mean includes the element with it too, which may be zero by symmetry. In the Born approximation the rate of scattering between them goes as its square. It isn't a mobility, and says nothing of scattering between other states. It's left out where the dopant mixes them strongly with further levels. Levels are from the doped cell's valence edge, and their ranges are over the k-points that were run. The dopant's own are the states with over a quarter of their weight on it, within the energies that were looked at. For these levels, an edge that isn't well defined is taken as the undoped cell's, aligned by the potential at the cores, or, in a cell with no free carriers or partly filled band, as its lowest empty level, if that is higher.", "known_error": "The masses missed our check against measured plasma energies: for 10 pairs of host and dopant, HSE06's median error was 32%, and the meta-GGAs' 19 to 34%. In HSE06, Mo in In₂O₃ got no mass, and counts as a miss. P in Ge was within 1%, Sn in In₂O₃ about 10% too light, C in GaAs 45% too heavy, and Nb in SrTiO₃ 65% too light. Two labs' masses for Al in ZnO themselves differ by a factor of 1.8. The rise of the absorption edge, or of the Fermi level over the valence edge, missed our check: for 10 donors in oxides and GaN, HSE06's was always above the measured one, by a median of 0.24 eV, or 82%, and the meta-GGAs' by 0.23 to 0.29 eV. It had the right order in 39 of the 41 pairs of one lab's samples that differ by over 0.05 eV. The gap's narrowing by carriers missed our check: for Si in β-Ga₂O₃ and Zn in GaAs, HSE06 gave only about 12% of that inferred from measurements, and the meta-GGAs about 5%. In our tests on F in ZnO and Al in Si, a cutoff of 620 eV with finer grids moved the meta-GGAs' change of gap, Fermi level and mass by at most 1%. For Al in 54 atoms of Si, a finer k-mesh moved HSE06's by 3%, 1% and under 1%. The array's shape matters. For 147 dopants in two shapes of cell, scaled to one concentration, r²SCAN's change of gap differed by a median of 0.012 eV (28% of it), and for one in ten by over 0.04 eV, or more than its own size. Between two shapes of cell, for 120 donors and acceptors in r²SCAN, the dopant's effect on the Fermi level differed by a median of 0.006 eV (2% of its depth), and for one in ten by over 0.04 eV (9%). Its effect on the mass differed by under 4% of the mass for nine in ten.", "HSE06, a screened hybrid": {"k_mesh": "2×2×2, through Γ", "spin": "It was run without spin.", "outcome": "Each dopant gives 1 free electron to the host's conduction band, or 1.8×10²¹ cm⁻³.", "undoped_gap_eV": 2.224, "conduction_edge": {"shift_eV": -0.288, "weight_kept_percent": 91, "on_the_dopant_percent": 4.9}, "valence_edge": {"note": "It isn't well defined, since the dopant spreads its weight over levels that lie well apart.", "split_between": [{"shift_eV": -0.326, "weight_percent": 67}, {"shift_eV": 1.063, "weight_percent": 27}]}, "free_electrons": {"with_the_dopant": {"fermi_level_above_the_conduction_edge_eV": 0.649, "optical_mass_in_electron_masses": 0.354, "unscreened_plasma_energy_eV": 2.64}, "undoped_in_a_uniform_background": {"gap_change_eV": -0.076, "fermi_level_above_the_conduction_edge_eV": 0.745, "optical_mass_in_electron_masses": 0.363, "unscreened_plasma_energy_eV": 2.61}, "undoped_with_rigid_bands": {"fermi_level_above_the_conduction_edge_eV": 0.728, "optical_mass_in_electron_masses": 0.37, "unscreened_plasma_energy_eV": 2.58, "states_at_the_fermi_level_per_eV_cm3": 4.2e+21}}, "band_at_the_fermi_surface": {"slope_over_the_undoped_band's": 1.05, "at_each_pair_of_k_points": [1.04, 1.05], "with_only_the_seven_nearest_put_down_to_the_array": 1.04, "with_the_array's_own_slowing": 0.77, "weight_kept_percent": 74, "on_the_dopant_percent": 5.5, "mostly_in_its_shell": "s", "on_the_replaced_atom_when_undoped_percent": 1.2}, "scattering_potential_for_electrons_eV_ang3": 150.0, "impurity_bands_in_the_gap": [{"range_at_its_few_k_points_eV": [0.28, 1.06], "on_the_dopant_percent": 31, "on_its_neighbours_percent": 16, "can_hold_electrons": 4}], "dopant's_own_levels": [{"shell": "p", "range_at_its_few_k_points_eV": [-0.82, -0.7], "on_the_dopant_percent": 40}, {"shell": "p", "range_at_its_few_k_points_eV": [0.57, 0.81], "on_the_dopant_percent": 31}], "energies_looked_at_eV": [-1.4, 5.4], "notes": ["Its k-mesh is too coarse to give a wide band's mean level or filling, and may part one such band into several entries."]}, "r²SCAN, a meta-GGA": {"k_mesh": "6×6×6, through Γ", "spin": "It was run without spin.", "outcome": "Each dopant gives 1 free electron to the host's conduction band, or 1.8×10²¹ cm⁻³.", "undoped_gap_eV": 1.72, "conduction_edge": {"shift_eV": -0.225, "weight_kept_percent": 91, "on_the_dopant_percent": 4.6}, "valence_edge": {"note": "It isn't well defined, since the dopant spreads its weight over levels that lie well apart.", "split_between": [{"shift_eV": -0.317, "weight_percent": 66}, {"shift_eV": 1.0, "weight_percent": 27}]}, "free_electrons": {"with_the_dopant": {"fermi_level_above_the_conduction_edge_eV": 0.611, "optical_mass_in_electron_masses": 0.372, "unscreened_plasma_energy_eV": 2.58}, "undoped_in_a_uniform_background": {"gap_change_eV": -0.016, "fermi_level_above_the_conduction_edge_eV": 0.712, "optical_mass_in_electron_masses": 0.379, "unscreened_plasma_energy_eV": 2.55}, "undoped_with_rigid_bands": {"fermi_level_above_the_conduction_edge_eV": 0.711, "optical_mass_in_electron_masses": 0.38, "unscreened_plasma_energy_eV": 2.55, "states_at_the_fermi_level_per_eV_cm3": 4.3e+21}, "rigid_bands'_change_with_spin_orbit_coupling": {"fermi_level's_depth_eV": 0.0, "optical_mass_percent": 0}}, "band_at_the_fermi_surface": {"slope_over_the_undoped_band's": 1.02, "at_each_pair_of_k_points": [1.02, 1.02], "with_only_the_seven_nearest_put_down_to_the_array": 1.01, "with_the_array's_own_slowing": 0.74, "weight_kept_percent": 73, "on_the_dopant_percent": 5.2, "mostly_in_its_shell": "s", "on_the_replaced_atom_when_undoped_percent": 1.1}, "scattering_potential_for_electrons_eV_ang3": 150.0, "impurity_bands_in_the_gap": [{"mean_eV": 0.6, "range_eV": [0.18, 1.0], "filled_percent": 100, "on_the_dopant_percent": 30, "on_its_neighbours_percent": 16, "can_hold_electrons": 4}], "dopant's_own_levels": [{"shell": "p", "lies": "in the gap", "mean_eV": 0.57, "range_eV": [0.1, 1.0], "filled_percent": 100, "on_the_dopant_percent": 30}], "energies_looked_at_eV": [-1.3, 5.0]}, "TASK, a meta-GGA made for band gaps": {"k_mesh": "6×6×6, through Γ", "spin": "It was run without spin.", "outcome": "Each dopant gives 1 free electron to the host's conduction band, or 1.8×10²¹ cm⁻³.", "undoped_gap_eV": 1.99, "conduction_edge": {"shift_eV": -0.291, "weight_kept_percent": 90, "on_the_dopant_percent": 4.5}, "valence_edge": {"note": "It isn't well defined, since the dopant spreads its weight over levels that lie well apart.", "split_between": [{"shift_eV": -0.327, "weight_percent": 66}, {"shift_eV": 1.065, "weight_percent": 28}]}, "free_electrons": {"with_the_dopant": {"fermi_level_above_the_conduction_edge_eV": 0.645, "optical_mass_in_electron_masses": 0.346, "unscreened_plasma_energy_eV": 2.67}, "undoped_in_a_uniform_background": {"gap_change_eV": -0.053, "fermi_level_above_the_conduction_edge_eV": 0.766, "optical_mass_in_electron_masses": 0.353, "unscreened_plasma_energy_eV": 2.64}, "undoped_with_rigid_bands": {"fermi_level_above_the_conduction_edge_eV": 0.761, "optical_mass_in_electron_masses": 0.356, "unscreened_plasma_energy_eV": 2.64, "states_at_the_fermi_level_per_eV_cm3": 4e+21}}, "band_at_the_fermi_surface": {"slope_over_the_undoped_band's": 1.03, "at_each_pair_of_k_points": [1.03, 1.03], "with_only_the_seven_nearest_put_down_to_the_array": 1.02, "with_the_array's_own_slowing": 0.72, "weight_kept_percent": 71, "on_the_dopant_percent": 5.1, "mostly_in_its_shell": "s", "on_the_replaced_atom_when_undoped_percent": 1.1}, "scattering_potential_for_electrons_eV_ang3": 170.0, "impurity_bands_in_the_gap": [{"mean_eV": 0.65, "range_eV": [0.21, 1.06], "filled_percent": 100, "on_the_dopant_percent": 31, "on_its_neighbours_percent": 15, "can_hold_electrons": 4}], "dopant's_own_levels": [{"shell": "p", "lies": "in the gap", "mean_eV": 0.62, "range_eV": [0.13, 1.06], "filled_percent": 100, "on_the_dopant_percent": 31}], "energies_looked_at_eV": [-1.4, 5.2]}, "LAK, a meta-GGA made for gaps and bonding": {"k_mesh": "6×6×6, through Γ", "spin": "It was run without spin.", "outcome": "Each dopant gives 1 free electron to the host's conduction band, or 1.8×10²¹ cm⁻³.", "undoped_gap_eV": 2.132, "conduction_edge": {"shift_eV": -0.336, "weight_kept_percent": 89, "on_the_dopant_percent": 4.7}, "valence_edge": {"note": "It isn't well defined, since the dopant spreads its weight over levels that lie well apart.", "split_between": [{"shift_eV": -0.313, "weight_percent": 67}, {"shift_eV": 1.072, "weight_percent": 27}]}, "free_electrons": {"with_the_dopant": {"fermi_level_above_the_conduction_edge_eV": 0.568, "optical_mass_in_electron_masses": 0.373, "unscreened_plasma_energy_eV": 2.57}, "undoped_in_a_uniform_background": {"gap_change_eV": -0.06, "fermi_level_above_the_conduction_edge_eV": 0.699, "optical_mass_in_electron_masses": 0.384, "unscreened_plasma_energy_eV": 2.54}, "undoped_with_rigid_bands": {"fermi_level_above_the_conduction_edge_eV": 0.694, "optical_mass_in_electron_masses": 0.387, "unscreened_plasma_energy_eV": 2.53, "states_at_the_fermi_level_per_eV_cm3": 4.4e+21}}, "band_at_the_fermi_surface": {"slope_over_the_undoped_band's": 1.04, "at_each_pair_of_k_points": [1.04, 1.04], "with_only_the_seven_nearest_put_down_to_the_array": 1.03, "with_the_array's_own_slowing": 0.68, "weight_kept_percent": 67, "on_the_dopant_percent": 5.3, "mostly_in_its_shell": "s", "on_the_replaced_atom_when_undoped_percent": 1.1}, "scattering_potential_for_electrons_eV_ang3": 170.0, "impurity_bands_in_the_gap": [{"mean_eV": 0.68, "range_eV": [0.27, 1.07], "filled_percent": 100, "on_the_dopant_percent": 31, "on_its_neighbours_percent": 16, "can_hold_electrons": 4}], "dopant's_own_levels": [{"shell": "p", "lies": "in the gap", "mean_eV": 0.43, "range_eV": [-0.72, 1.07], "filled_percent": 100, "on_the_dopant_percent": 31}], "energies_looked_at_eV": [-1.3, 5.3], "notes": ["The mass with the dopant is rough, and may change much with the cell, since the band keeps only 67% of its weight at the sampled k-points."]}, "agreement": "The methods agree on the number of free carriers. Against the rigid bands', the optical mass changes by no more than 8% in HSE06, r²SCAN, TASK and LAK."}, "run_times": ["PBEsol relaxation of a doped cell in VASP, 6 runs (64 atoms): 144 to 292 s each on 8 vCPUs (AMD EPYC, Intel Xeon).", "r²SCAN relaxation of a doped cell in VASP (64 atoms): 639 s on 16 vCPUs (AMD EPYC).", "r²SCAN relaxation of a doped cell in VASP (64 atoms): 1,786 s on 32 vCPUs (AMD EPYC).", "r²SCAN relaxation of a doped cell in VASP (54 atoms): 617 s on 8 vCPUs (AMD EPYC).", "r²SCAN bands of the doped cell in VASP (54 atoms): 425 s on 16 vCPUs (AMD EPYC).", "r²SCAN stress of the doped cell in VASP (54 atoms): 518 s on 16 vCPUs (AMD EPYC).", "r²SCAN stress of the undoped cell in VASP (54 atoms): 946 s on 16 vCPUs (AMD EPYC).", "r²SCAN bands of the undoped cell in VASP (54 atoms): 290 s on 32 vCPUs (AMD EPYC).", "r²SCAN bands of the undoped cell with carriers in a uniform background in VASP (54 atoms): 388 s on 16 vCPUs (AMD EPYC).", "TASK bands of the doped cell in VASP (54 atoms): 470 s on 16 vCPUs (Intel Xeon).", "TASK bands of the undoped cell in VASP (54 atoms): 281 s on 32 vCPUs (AMD EPYC).", "TASK bands of the undoped cell with carriers in a uniform background in VASP (54 atoms): 457 s on 16 vCPUs (AMD EPYC).", "LAK bands of the doped cell in VASP (54 atoms): 444 s on 16 vCPUs (Intel Xeon).", "LAK bands of the undoped cell in VASP (54 atoms): 185 s on 32 vCPUs (AMD EPYC).", "LAK bands of the undoped cell with carriers in a uniform background in VASP (54 atoms): 475 s on 16 vCPUs (AMD EPYC).", "HSE06 bands of the doped cell in VASP (54 atoms): 1,215 s on 32 vCPUs (AMD EPYC).", "HSE06 bands of the undoped cell in VASP (54 atoms): 995 s on 32 vCPUs (AMD EPYC).", "HSE06 bands of the undoped cell with carriers in a uniform background in VASP (54 atoms): 1,065 s on 32 vCPUs (AMD EPYC)."]}